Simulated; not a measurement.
{"formula": "Zn4O3S", "space_group": "I-42m", "property": "piezoelectric response", "method": {"name": "r²SCAN, from the Berry phases and stresses of strained cells, the Born charges and the vibrations at Γ, at 0 K", "program": "dft", "known_error": "In our tests of r²SCAN on three crystals like wurtzite, d₃₃ was 2 to 20% from the measured one, and a soft crystal's coefficients, or those whose electrons' and atoms' parts largely cancel, can be much further off."}, "notes": ["The coefficients are the independent ones of one domain, in Voigt's notation, with x along a and y in the plane of a and b. e is for a held strain, and d for a free crystal. Both change sign in the inverted crystal.", "The remaining notes are on the crystal's structure and ground state.", "The gap of an oxide of Zn, Cd, In or tetravalent Sn in r²SCAN is often half the real one."], "values": {"largest_longitudinal_e_C_per_m2": 0.74, "largest_longitudinal_d_pC_per_N": 6.1, "largest_shear_d_pC_per_N": 10.7, "size_of_hydrostatic_d_pC_per_N": 0.0, "largest_longitudinal_g_mV_m_per_N": 65.3, "largest_thickness_coupling_k2_percent": 3.0, "largest_shear_thickness_coupling_k2_percent": 7.6, "largest_clamped_film_e31f_C_per_m2": 0.68, "largest_harvesting_figure_GPa": 5.2, "e_C_per_m2": {"e14": -0.65, "e36": -0.62}, "d_pC_per_N": {"d14": -10.7, "d36": -10.1}, "elastic_constants_GPa": {"C11": 159, "C12": 113, "C13": 113, "C33": 147, "C44": 60.9, "C66": 61.0}}, "structure": {"cell": {"a": 4.782, "c": 9.38}, "sites": [["Zn", "8i", 0.2231, 0.2231, 0.1367], ["O", "2a", 0, 0, 0], ["O", "4d", 0, 0.5, 0.25], ["S", "2b", 0, 0, 0.5]], "relaxed_in": "r²SCAN", "starting_structure": "a calculated one from the Open Quantum Materials Database"}, "ground_state": {"method": "r²SCAN", "program": "dft", "energy_above_hull_meV_per_atom": 68, "magnetic_order": "none"}, "notes_on_the_results": {"notes": ["The longitudinal e is largest in size along (x, y, z) = (0.58, 0.58, 0.58), at −0.74 C/m². Of that, +0.77 comes from the electrons with the atoms held, and −1.51 from the atoms' shifts.", "A plate's most nearly longitudinal thickness vibration has a coupling k² of up to 3.0%, with the plate's normal along (x, y, z) = (0.58, 0.58, 0.58). Along it, the static permittivity with the cell held is 9.8, and the stiffness against stretching is 208 GPa. A shear thickness vibration's k² is up to 7.6%, with the normal along the lattice's [110]. Its motion is along (x, y, z) = (0.00, 0.00, 1.00), with an e of 0.65 C/m² in size and a stiffness at zero field of 60.9 GPa. The static permittivity along that normal is 9.7.", "In a film that its substrate holds in the plane, the transverse coefficient e₃₁,f, which is the charge on its faces for a stretch in the plane, is up to 0.68 C/m² in size, with the film's normal along (x, y, z) = (0.57, 0.57, 0.59). With that normal, e₃₁,f is +0.68 C/m² for any stretch in the plane. Of the +0.68, −0.69 comes from the electrons with the atoms held, and +1.37 from the atoms' shifts, to which the vibration at 327 cm⁻¹ (59% S, 25% Zn and 16% O, by kinetic energy) gives +0.90. The harvesting figure e₃₁,f²/ε is up to 5.2 GPa, with the normal along (x, y, z) = (0.57, 0.57, 0.59), where the film's relative permittivity is 10.1.", "In size, the largest longitudinal d is 6.1 pC/N, along (x, y, z) = (0.58, 0.58, 0.58). The largest voltage coefficient g of a plate with electrodes on its faces, which is d over the free crystal's permittivity, both along its normal, is 65.3 mV m/N, along (x, y, z) = (0.58, 0.58, 0.58). The largest shear coefficient of any cut is 10.7 pC/N in size, with the field along a, and the shear in the plane normal to the field. The crystal isn't polar, so an equal pressure on all sides gives no polarisation."]}, "run_times": {"this_property": ["r²SCAN DFPT Γ-point phonons, permittivity and Born charges with their ground state (8 atoms, 200 k-points, further k-points of its own for the field's response): 33 s on 16 vCPUs (AMD EPYC).", "r²SCAN single point with Berry-phase polarisation, 5 runs (8 atoms, 7×7×7 k-mesh): 8 to 17 s each on 4 vCPUs (AMD EPYC), summing to 67 s.", "Together these used 13 vCPU-minutes."]}}